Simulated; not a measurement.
{"property": "core-level binding energies and their shifts (XPS)", "surface": "α-cristobalite SiO₂(101) with 4.9 NH₂ per nm²", "species": "HfCl4 (hafnium tetrachloride), adsorbed whole. Its Hf is bonded to 1 N and 1 O of the surface. It accepts 1 hydrogen bond.", "structure_from": "r²SCAN+rVV10 in our DFT code relaxed it, after a search with a learned potential. It's the lowest structure found in which the adsorbate stays whole, and its reactions, which may lead lower, weren't searched for. In that functional it lies at -1.72 eV from the clean slab and the free adsorbate.", "series": ["Core levels after adsorption of the compounds MCl4 on α-cristobalite SiO₂(101) with 4.9 NH₂ per nm², changing the central atom M", "Core levels after adsorption of HfCl4 on α-cristobalite SiO₂(101), changing how the surface is ended"], "slab": "The slab was cut from the bulk crystal, with two sheets of tetrahedra. Its lowest layers are held at the bulk's places, and their cut bonds are capped with H. Its top was annealed with the learned potential PET-MAD-S 1.6, and r²SCAN+rVV10 then chose among several forms. Here its cell has 56 O, 32 Si, 24 H, 8 N, Hf and 4 Cl in all, on 1.63 nm², which makes 0.61 of the added species per nm². Its top sheet keeps the crystal's tilts. In r²SCAN+rVV10 another pattern of tilts is lower, by 9 meV for each NH₂. The clean face is metastable, as a rearranged form of a slab of 120 atoms lies about 0.1 eV lower in r²SCAN+rVV10.", "definition": "A binding energy is the energy that takes one electron out of that atom's core shell, with the other electrons relaxed and the nuclei held, as in the main line of an X-ray photoelectron spectrum (XPS). It counts from the clean face's vacuum level, with the substrate's own lines held where they are on the clean face, as spectra are aligned in practice. A measured spectrum counts from the sample's Fermi level, and so lies several eV lower, so it's the distances between the lines here, the substrate's included, that compare with one. A shift is this line less the other, so that a positive one is a higher binding energy. Its initial-state part is the change in the depth of the shell's Kohn–Sham level without a hole, and its final-state part is the rest, which is negative where the hole is better screened. Satellites, multiplets and vibrations are left out.", "method": "Plane-wave PAW DFT in VASP 6.6.1, in r²SCAN, HSE06 and PBEsol, all on that one structure, with a cutoff of 450 eV, real-space projectors, Gaussian smearing of 0.05 eV, the Γ point, and the Coulomb kernel cut off across the vacuum. The PAW files are O, Si_GW, H, N_GW, Hf_sv_GW and Cl_GW. Each energy is the difference of two self-consistent total energies, with and without the hole (ΔSCF). The hole is spherical and has no spin, and the rest of the core is frozen. The runs have no spin. The electron leaves the slab. Our own classical correction turns the thin slab, with a hole in every cell, into a thick solid with one hole. It treats the hole as a charge in a layered dielectric (after Komsa and Pasquarello, Phys. Rev. Lett. 110, 095505, 2013), whose permittivity is the slab's own answer to a field in r²SCAN. With a hole the bands' fillings are held, with few or no empty bands, so VASP's warnings of too few bands and of their order are expected. The energy is minimised until a step gains under 3 meV, or for at most 16 steps (twice, if those still gain over 30), in PBEsol from the ground state's orbitals, and then in each other functional from the last one's. That aims at the state which grows out of the ground state, though where the hole pulls an empty level down, electrons can drift into it. Charges are Bader's, from critic2, and count the hole's own. They're only a rough guide to a shift, since a hole makes its atom's basin swell, and the border between two atoms of one element moves easily. So a species' gain of Bader electrons overstates what the hole draws from the slab, most of all where its atom is bonded to the surface. A bond here is a distance within about 0.4 Å of the sum of two covalent radii.", "scale": "The calculation gives only differences, so each functional is made to match one measured line of each element, which no shift depends on: Hf 4f7/2 at 14.2 eV from the Fermi level in hafnium (as given by the X-Ray Data Booklet), with HSE06 made to match r²SCAN on HfCl4 gas instead; Cl 2p3/2 at 207.39 eV in HCl gas (as given by Beach, 1985); O 1s at 539.9 eV in H2O gas (as given by Ozaki et al., 2016); N 1s at 405.52 eV in NH3 gas (as given by Jana and Herbert, 2023); Si 2p3/2 at 107.1 eV in SiH4 gas (our estimate from the 107.3 eV that Ozaki et al., 2016 give for Si 2p, which we take for the doublet's centre). ", "known_errors": "Our lab check was on OH, water and small molecules on oxides, half of them on TiO₂. r²SCAN missed 14 measured shifts between two lines of one element in one sample by 0.30 eV on average, or 11% of their mean size (HSE06 by 0.31 eV and PBEsol by 0.29 eV), and by 1.1 at most, and had the right sign in 14 of the 14 of 0.2 eV or more. It missed 4 distances between lines of unlike elements by 0.34 eV on average, or 0.16% (HSE06 by 0.26 eV and PBEsol by 0.53 eV), and by 0.5 at most. That met our own marks. It had no case like this one, with such a species on this sort of substrate, so these values' errors may be larger. A transition metal's own line in a compound is less sure: r²SCAN missed 6 measured shifts of Ti, Cr, Fe and Co between gases by 0.45 eV on average, or 18% (HSE06 by 0.30 eV). The scale of Hf is set in a metallic crystal, and carries over to other materials less well. On such scales r²SCAN's binding energies of gases were off from measurements by -0.1 to +0.1 eV for Sn, -1.2 to -0.3 eV for Ti, -1.1 to -0.3 eV for Cr, +0.3 to +0.4 eV for Fe and +0.2 to +0.9 eV for Co (at most 0.3%), and no other element was tested. A distance between such a line and another element's has that error too, and shifts between like compounds should be surer. On the molecules by which we chose the PAW files, r²SCAN's shifts differed on average from those of all-electron PySCF, whose whole core relaxes, by 0.04 eV for Hf (2%; 3 molecules; 0.25 eV in the final-state part alone), 0.09 eV for Cl (3%; 7 molecules; 0.03 eV in the final-state part alone), 0.03 eV for O (2%; 8 molecules; 0.05 eV in the final-state part alone), 0.04 eV for N (1%; 8 molecules; 0.02 eV in the final-state part alone) and 0.18 eV for Si (7%; 6 molecules; 0.11 eV in the final-state part alone). In tests on a few insulators and semiconductors, a line moved by 0.03 eV on average and 0.16 at most with the holes twice as far apart, at the same coverage (21 holes, in PBEsol); by 0.03 eV on average and 0.10 at most with a thicker slab (9 holes, in PBEsol); by 0.01 eV on average and 0.08 at most with a finer k-mesh (15 holes, in PBEsol); by 0.03 eV on average and 0.13 at most with a cutoff of 600 eV and exact projectors (9 holes, in r²SCAN). Between our thin slabs of one compound, the distance of the substrate's own lines from each other varies by up to about 0.4 eV (0.7 in SrTiO₃). No shift of a surface species from a free molecule was checked against measurements, and such a one also has the error of the face's vacuum level. The lines are for this coverage, and include the field of the species in the other cells. In three PBEsol tests outside metals, a quarter of the coverage moved a line by 0.14 to 0.37 eV, or 14 to 27% of the species' change to the vacuum level. A line also depends on its structure: bonds 0.02 Å shorter moved one molecule's Hf 4f by 0.22 eV.", "substrate": {"about": "Its own lines are of a hole on one atom near the clean slab's middle, which is only 4 Å under its outermost atoms, moved by their initial-state shifts to the mean of that element's atoms there.", "binding_energy_eV": {"Si 2p3/2": {"r²SCAN": 107.02, "HSE06": 107.04, "PBEsol": 106.8}, "O 1s": {"r²SCAN": 536.35, "HSE06": 536.3, "PBEsol": 536.35}}, "electronic_permittivity_in_the_slab's_middle_in_r²SCAN": 2.2, "change_of_the_vacuum_level_from_the_clean_face's_in_r²SCAN_eV": 1.17}, "lines": [{"line": "Hf 4f7/2", "atom": "Hf1", "which_is": "Hf in HfCl4, bonded to 4 Cl, and to N and O of the surface", "atoms_like_it_with_itself": 1, "bond_lengths_ang": {"Cl": [2.32, 2.37, 2.39, 2.4], "surface N": [2.34], "surface O": [2.58]}, "height_over_the_clean_face's_outermost_heavy_atom_ang": 1.2, "binding_energy_eV": {"r²SCAN": 21.86, "HSE06": 21.86, "PBEsol": 21.41}, "shifts": [{"from": "free HfCl4's Hf bonded to 4 Cl", "eV": {"r²SCAN": -2.41, "HSE06": -2.41, "PBEsol": -2.48}, "initial-state_part_in_r²SCAN_eV": -1.57, "final-state_part_in_r²SCAN_eV": -0.84}], "in_r²SCAN": {"bader_charge_without_and_with_the_hole_e": [2.42, 2.42], "species'_gain_of_bader_electrons_with_the_hole": 0.21, "correction_for_the_hole's_images_already_included_eV": 2.19}}, {"line": "Cl 2p3/2", "atom": "Cl2", "which_is": "Cl in HfCl4, bonded to Hf", "atoms_like_it_with_itself": 4, "bond_lengths_ang": {"Hf": [2.4]}, "height_over_the_clean_face's_outermost_heavy_atom_ang": 0.8, "binding_energy_eV": {"r²SCAN": 203.07, "HSE06": 203.05, "PBEsol": 203.07}, "shifts": [{"from": "free HfCl4's Cl bonded to Hf", "eV": {"r²SCAN": -3.06, "HSE06": -3.1, "PBEsol": -3.07}, "initial-state_part_in_r²SCAN_eV": -2.22, "final-state_part_in_r²SCAN_eV": -0.84}], "in_r²SCAN": {"bader_charge_without_and_with_the_hole_e": [-0.66, 0.06], "species'_gain_of_bader_electrons_with_the_hole": 0.11, "range_of_the_like_atoms'_initial-state_shifts_from_this_one_eV": [-0.05, 0.36], "correction_for_the_hole's_images_already_included_eV": 2.15}}, {"line": "O 1s", "atom": "O3", "which_is": "surface O bonded to 2 Si, and to Hf of the species", "atoms_like_it_with_itself": 1, "bond_lengths_ang": {"Si": [1.65, 1.66], "species Hf": [2.58]}, "height_over_the_clean_face's_outermost_heavy_atom_ang": -1.4, "binding_energy_eV": {"r²SCAN": 537.1, "HSE06": 537.07, "PBEsol": 537.05}, "shifts": [{"from": "the substrate's own line", "eV": {"r²SCAN": 0.75, "HSE06": 0.77, "PBEsol": 0.7}, "initial-state_part_in_r²SCAN_eV": 1.06, "final-state_part_in_r²SCAN_eV": -0.31}], "in_r²SCAN": {"bader_charge_without_and_with_the_hole_e": [-1.61, -0.92], "correction_for_the_hole's_images_already_included_eV": 2.0}}, {"line": "N 1s", "atom": "N4", "which_is": "surface N bonded to 2 H and Si, and to Hf of the species", "atoms_like_it_with_itself": 1, "bond_lengths_ang": {"H": [1.02, 1.02], "Si": [1.76], "species Hf": [2.34]}, "height_over_the_clean_face's_outermost_heavy_atom_ang": 0.0, "binding_energy_eV": {"r²SCAN": 403.94, "HSE06": 404.03, "PBEsol": 403.87}, "in_r²SCAN": {"bader_charge_without_and_with_the_hole_e": [-1.67, -1.5], "correction_for_the_hole's_images_already_included_eV": 2.07}}], "agreement_of_the_functionals": {"shifts_whose_sign_they_agree_on": 3, "shifts_whose_sign_they_disagree_on": 0, "their_mean_span": "0.06 eV, or 3% of the shifts' mean size"}, "clean_face's_top_atoms'_binding_energies_in_r²SCAN_eV": ["N bonded to 2 H and Si, 0.0 Å deep: 403.10", "O bonded to 2 Si, 1.4 Å deep: 536.55", "N bonded to 2 H and Si, 0.4 Å deep: 403.08", "O bonded to 2 Si, 1.9 Å deep: 536.37"], "structure": {"about": "In Å, with z along the outward normal. The atoms with lines are numbered, and the rest of the species and the slab's nearest atoms follow.", "cell_ang": [[12.857, 0.0, 0.0], [-2.052, 12.692, 0.0], [0.0, 0.0, 22.0]], "atoms": ["Hf1 0.00 0.00 0.00", "Cl2 1.76 -1.59 -0.36", "O3 0.09 0.07 -2.57", "N4 -1.38 -1.51 -1.13", "Cl -1.81 1.52 -0.39", "Cl -0.62 -0.70 2.12", "Cl 1.54 1.78 0.35", "H -2.37 -1.48 -0.85", "H -1.08 -2.48 -1.05", "Si -1.22 -0.91 -2.78", "Si 1.12 0.86 -3.62", "H 0.32 3.76 -0.79", "O 0.51 0.65 -5.11", "O 2.56 0.18 -3.48", "O 1.20 2.40 -3.16", "H 2.14 -4.23 -0.38", "O -2.52 -0.06 -3.15", "O -0.97 -2.09 -3.83", "H -4.53 1.61 -0.42", "H 3.93 0.69 -0.75", "H 4.11 2.20 -1.39", "O 1.21 -3.26 -3.08", "H 3.01 4.55 -0.84", "O -3.65 3.23 -2.63", "N 2.24 -4.87 -1.16", "N 4.33 1.21 -1.52", "O 3.81 -3.13 -2.64", "N 0.40 4.41 -1.55", "N -4.81 -1.88 -1.55", "N -5.20 1.51 -1.17", "Si 2.53 -4.12 -2.67"]}, "run_times": ["the ground state of a slab in VASP, in PBEsol and then r²SCAN and then HSE06, with its answer to a field (125 atoms): 1,621 s on 16 vCPUs (AMD EPYC).", "a core hole of a slab in VASP, in PBEsol and then r²SCAN and then HSE06, 4 runs (125 atoms): 834 to 1,425 s each on 16 vCPUs (AMD EPYC, Intel Xeon)."]}